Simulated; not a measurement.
{"formula": "Sr3Ta6Si4O26", "space_group": "P-62m", "property": "band gap under pressure", "method": {"name": "r²SCAN, from cells of slightly less and more volume with the shape and atoms relaxed, at 0 K", "program": "dft", "known_error": "In our tests of r²SCAN on nine mostly stiff crystals without moments, the gap's dE/d ln V was on average 1.0 eV from the measured one and its dE/dP 7 meV per GPa, though a soft crystal's error per GPa can be many times that."}, "notes": ["The slopes leave out spin–orbit coupling, which can change them.", "The remaining notes are on the crystal's structure and ground state.", "In a wide-gap oxide of Ti, V, Nb, Ta, Mo or W, the gap in r²SCAN is typically 0 to 15% below the measured edge of absorption, by our tests."], "structure": {"cell": {"a": 8.932, "c": 7.633}, "sites": [["Sr", "3f", 0.3993, 0, 0], ["Ta", "6i", 0.7616, 0, 0.255], ["Si", "4h", "1/3", "2/3", 0.2891], ["O", "2d", "1/3", "2/3", 0.5], ["O", "3f", 0.7848, 0, 0], ["O", "3g", 0.713, 0, 0.5], ["O", "6i", 0.187, 0, 0.2713], ["O", "12l", 0.1774, 0.6868, 0.2061]], "relaxed_in": "r²SCAN", "starting_structure": "a measured one from the Crystallography Open Database"}, "values": {"gap_slope_with_pressure_meV_per_GPa": 56.6, "gap_slope_with_log_volume_eV": -5.33, "least_direct_gap_slope_with_log_volume_eV": -5.32, "hydrostatic_bulk_modulus_GPa": 94.1}, "ground_state": {"method": "r²SCAN", "program": "dft", "energy_above_hull_meV_per_atom": 5, "band_gap_eV": 3.73, "band_gap_with_spin_orbit_eV": 3.69, "magnetic_order": "none"}, "notes_on_the_results": {"notes": ["With 2% less and more volume (steps of 0.02 in ln V), and the shape and atoms relaxed, the pressure changes by +1.89 and −1.87 GPa, which is a bulk modulus of 94.1 GPa. Each 1% of volume changes a by 0.29% and c by 0.41%.", "The r²SCAN gap changes by +111 meV when squeezed and by −102 meV when stretched, so dE/d ln V is −5.33 eV and dE/dP is 56.6 meV per GPa.", "The gap stays direct, so the least direct gap has nearly the same slope."]}, "run_times": {"this_property": ["r²SCAN relaxation in a fixed cell, 5 runs (39 atoms, 5×5×5 k-mesh): from 34 s (2 steps) to 2.3 min (6 steps) on 16 vCPUs (AMD EPYC), summing to 5.4 min.", "r²SCAN single point with band energies, 3 runs (39 atoms, 3×3×3 k-mesh): from 18 s (bands at 19 k-points) to 22 s (bands at 18 k-points) on 16 vCPUs (AMD EPYC), summing to 59 s.", "Together these used 1.7 vCPU-hours."]}}